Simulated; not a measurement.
{"formula": "Mg3HfPd12", "space_group": "P4/mmm", "property": "orbital make-up of the electronic states", "method": {"name": "r²SCAN, with Löwdin's projections of the states", "program": "our DFT code", "known_error": "In our tests on 61 crystals, our DFT code and VASP agreed within 0.05 eV on a centre and 1 point on a share nine times in ten, but another choice of orbitals often changes a share by 10 to 60% of itself, and typically moves a centre by 0.1 eV, or by 0.3 for an early metal's d and 0.7 for a metal's p."}, "notes": ["Our DFT code projects the states on free atoms' orbitals, made orthogonal by Löwdin's method, and our own script averages over energy, so counts and shares are approximate.", "A shell's centre is the mean energy of the middle 80% of its filled states, over all its element's atoms, and its marks are the means around their 10% and 90% points. Its count includes its share of the bonds, so a formally empty shell has one too.", "Energies are from the Fermi level, and states are counted down to −12 eV, or −17 for Hf 5d. A shell may have gaps between its marks, so its centre is a mean and needn't be a level. Weight in a distant band can pull a mark far out, and the centre too.", "Densities of states are of both spins, and are converged to about 5%, except beside narrow peaks and in dips. Those at the Fermi level are averaged over about 0.1 eV, so beside a steep edge they take in its tail.", "The rest of the states lies in shells that aren't named, such as most elements' outer s, or in no orbital, as between the atoms. Most metals' empty p shells aren't projected on, so their neighbours' counts and shares take in part of that weight.", "These states are calculated without spin–orbit coupling, which would split Hf 5d."], "values": {"filled_shells": {"Hf 5d": {"electrons_per_atom": 2.7, "centre_eV": -3.17, "lower_mark_eV": -5.0, "upper_mark_eV": -0.7}, "Pd 4d": {"electrons_per_atom": 9.4, "centre_eV": -2.67, "lower_mark_eV": -4.5, "upper_mark_eV": -0.9}}, "states_at_the_fermi_level_per_eV_per_atom": 0.82, "mean_states_per_eV_per_atom_in_ranges_from_the_fermi_level": {"−1.5 to 0 eV": 1.19, "−0.3 to 0 eV": 0.96, "0 to 0.3 eV": 0.58, "0 to 1.5 eV": 0.25}, "shares_at_the_fermi_level_percent": {"Pd 4d": 73, "Hf 5d": 4, "the rest": 23}, "states_at_the_fermi_level_per_eV_per_atom_of_its_element": {"Hf 5d": 0.52, "Pd 4d": 0.8}}, "structure": {"cell": {"a": 3.959, "c": 15.688}, "sites": [["Mg", "1a", 0, 0, 0], ["Mg", "2g", 0, 0, 0.2477], ["Hf", "1b", 0, 0, 0.5], ["Pd", "1c", 0.5, 0.5, 0], ["Pd", "1d", 0.5, 0.5, 0.5], ["Pd", "2h", 0.5, 0.5, 0.2487], ["Pd", "4i", 0, 0.5, 0.124], ["Pd", "4i", 0, 0.5, 0.3746]], "relaxed_in": "r²SCAN", "starting_structure": "a calculated one from the Alexandria database"}, "ground_state": {"method": "r²SCAN", "program": "our DFT code", "energy_above_hull_meV_per_atom": 10, "magnetic_order": "none"}, "notes_on_the_results": {"notes": ["Within 1.5 eV of the Fermi level the density of states, per eV and atom and averaged over about 0.1 eV, is highest (2.14) at the lower end of that range. Within 1.5 eV of the Fermi level it is lowest (0.13) at +1.00 eV."]}, "run_times": {"this_property": ["Our DFT code, r²SCAN single point with density of states (16 atoms, 243 k-points, 1,445-point k-mesh for the density of states): 40 s on 16 vCPUs (Intel Xeon)."]}}